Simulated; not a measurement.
{"formula": "SrO", "space_group": "Fm-3m", "property": "the optical frequencies, with the atoms that move in each", "method": {"name": "lattice dynamics at Γ, starting from the crystal as relaxed in HSE06+D3", "program": "our DFT code", "run_in": "HSE06+D3", "as_run": ["Our DFT code calculated the vibrations at Γ by perturbation theory in HSE06+D3, for the relaxed crystal."], "in_general": "The harmonic frequencies at the zone centre of the primitive cell are calculated in the ground state's own method and magnetic order, for a metal or an insulator. They leave out the longitudinal shift, anharmonicity and the rest of the zone, so they can't show that a crystal is stable. Against 15 or more crystals' measurements, r²SCAN's and HSE06's highest frequency was typically 2 or 3% off, more if soft. Our DFT code gives the force constants, or VASP the forces on displaced atoms, from which our own scripts take them. The scripts impose the crystal's symmetry and the acoustic sum rule, and find the modes."}, "notes": ["Our DFT code calculated the vibrations at Γ by perturbation theory in HSE06+D3, for the relaxed crystal."], "structure": {"cell": {"a": 5.089}, "sites": [["Sr", "4a", 0, 0, 0], ["O", "4b", 0.5, 0.5, 0.5]], "relaxed_in": "HSE06+D3", "starting_structure": "a measured one from the Crystallography Open Database"}, "values": {"lowest_optical_vibration_at_Γ_in_cm⁻¹": 230, "highest_vibration_at_Γ_without_the_longitudinal_shift_in_cm⁻¹": 230}, "notes_on_the_results": {"notes": ["Optical vibrations at Γ in cm⁻¹: 230 (×3). Its kinetic energy is 85% O and 15% Sr. In a polar crystal these are the transverse frequencies.", "Each element's frequency in cm⁻¹, if one of its atoms moved in every primitive cell, all in step, with the other atoms held, as a root mean square over sites and directions: Sr 90 and O 211. That leaves out the forces between an atom and its own copies, the nearest 3.6 Å away, so an atom that moved alone could be far faster. The root mean square of all the frequencies at Γ, with the three acoustic ones as zero, is 162 cm⁻¹."]}, "run_times": {"this_calculation": ["Our DFT code, HSE06+D3 DFPT Γ-point phonons with their ground state (2 atoms, 7×7×7 k-mesh): 31 s on 16 vCPUs (Intel Xeon)."]}}